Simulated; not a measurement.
{"formula": "LiSr2ReO6", "space_group": "I4/m", "property": "effective masses", "method": {"name": "r²SCAN without spin–orbit coupling or phonons, as the bare bands' conductivity masses, averaged over each edge's carriers at 300 K", "program": "The DFT code and BoltzTraP2 26.3.1", "known_error": "In our tests against HSE06 with spin–orbit coupling, r²SCAN's mean masses were 8% off for the electrons of 12 semiconductors and 13% off for the holes of nine, which were mostly too light."}, "notes": ["A carrier's mass is the harmonic mean over directions.", "The distance to the next band is the least at one k-point, among the states within 0.1 eV of the edge.", "Spin–orbit coupling on its heavy atoms can change the masses markedly.", "Coordinates of k are in the reciprocal axes of the conventional cell.", "The remaining notes are on the crystal's structure and ground state.", "The gap in r²SCAN is typically 20 to 30% too narrow, by our tests."], "values": {"electron_mass_mₑ": 1.2, "electron_masses_by_direction_mₑ": {"in the ab plane": 1.5, "along c": 0.85}, "electron_density_of_states_mass_mₑ": 2.2, "effective_density_of_conduction_states_at_300_K_per_cm3": 7.9e+19, "conduction_bottom_at": "zone-boundary point k = (0.5, 0.5, 0)", "distance_to_the_next_conduction_band_eV": 0.77, "hole_mass_mₑ": 2.9, "hole_masses_by_direction_mₑ": {"in the ab plane": 3.9, "along c": 2.0}, "hole_density_of_states_mass_mₑ": 11, "effective_density_of_valence_states_at_300_K_per_cm3": 8.9e+20, "valence_top_at": "near k = (0.2, 0.2, 0)", "distance_to_the_next_valence_band_eV": 0.0}, "structure": {"cell": {"a": 5.527, "c": 7.969}, "sites": [["Li", "2a", 0, 0, 0], ["Sr", "4d", 0, 0.5, 0.25], ["Re", "2b", 0, 0, 0.5], ["O", "4e", 0, 0, 0.2643], ["O", "8h", 0.2245, 0.3033, 0]], "relaxed_in": "r²SCAN", "starting_structure": "a calculated one from the Materials Project"}, "ground_state": {"method": "r²SCAN", "program": "dft", "energy_above_hull_meV_per_atom": 0, "magnetic_order": "none"}, "run_times": {"this_property": ["r²SCAN single point with band energies, 2 runs (10 atoms, 4×4×4 k-mesh): 7 s (bands at 1 k-point) and 11 s (bands at 67 k-points) on 4 vCPUs (AMD EPYC).", "r²SCAN single point with band energies, 4 runs (10 atoms, 4×4×4 k-mesh): from 9 s (bands at 255 k-points) to 12 s (bands at 285 k-points) on 16 vCPUs (AMD EPYC), summing to 39 s.", "BoltzTraP2, band interpolation and Boltzmann transport (10 atoms, 9 bands, 579 irreducible k-points): 10 s on 4 vCPUs (Intel Xeon).", "Together these used 12 vCPU-minutes."]}}